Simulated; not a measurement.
{"formula": "NiGa2S4", "space_group": "P-3m1", "property": "infrared spectrum", "method": {"name": "r²SCAN+rVV10, from the harmonic vibrations at Γ and the Born charges, with those charges from Berry phases, and with the electronic permittivity in PBEsol+U (U = 6.2 eV on Ni)", "program": "dft", "known_error": "In our tests of r²SCAN on 200 measured infrared and Raman lines of 41 crystals, half of the frequencies were within 1.6% and nine in ten within 7%, soft ones worst, but no intensity was compared with a measurement; none of those tests was on a magnet."}, "notes": ["By symmetry, the optical modes are 3A1g + 3Eg, seen in Raman spectra alone; and 3A2u + 3Eu, seen in infrared spectra alone.", "Only a few kinds of bond are examined in naming a mode's motion, so it may also stretch others.", "The magnetic order has less symmetry than the atoms, and the modes are averaged over its domains, so any splitting that it causes is left out.", "The lines are at their harmonic, transverse frequencies. Stability away from Γ wasn't calculated. Intensities are areas, averaged over directions and for a mole of the formula as it's written. A relative one has the largest as 100, and is null where symmetry forbids the line. Brackets give the direction of the field that is absorbed. Only the main shares of the kinetic energy are given.", "The remaining notes are on the crystal's structure and ground state.", "Without a U, the gap in r²SCAN+rVV10 of a compound with moments on an open d shell can be several times too narrow.", "r²SCAN+rVV10 can choose the wrong magnetic order, or give one to a crystal that really has none."], "caution": "Some of these results are doubtful; see the notes after them.", "values": {"infrared_active_lines": 6, "strongest_line_cm-1": 292, "its_intensity_km_per_mol": 709, "total_intensity_km_per_mol": 1583, "highest_polar_longitudinal_frequency_cm-1": 431, "lines": [{"frequency_cm-1": 46, "symmetry": "Eg", "relative_intensity": null, "raman_active": true, "kinetic_energy": "Ga 70%, S 30%"}, {"frequency_cm-1": 62, "symmetry": "Eu (⊥ c)", "relative_intensity": 0, "raman_active": false, "kinetic_energy": "Ni 38%, S 35%, Ga 27%"}, {"frequency_cm-1": 125, "symmetry": "A1g", "relative_intensity": null, "raman_active": true, "kinetic_energy": "Ga 56%, S 44%"}, {"frequency_cm-1": 180, "symmetry": "A2u (∥ c)", "relative_intensity": 0, "raman_active": false, "kinetic_energy": "Ni 77%"}, {"frequency_cm-1": 209, "symmetry": "Eg", "relative_intensity": null, "raman_active": true, "kinetic_energy": "S 98%"}, {"frequency_cm-1": 269, "symmetry": "Eu (⊥ c)", "relative_intensity": 79, "raman_active": false, "kinetic_energy": "S 55%, Ni 41%"}, {"frequency_cm-1": 292, "symmetry": "Eg", "relative_intensity": null, "raman_active": true, "kinetic_energy": "S 72%, Ga 28%", "motion": "stretches Ga–S"}, {"frequency_cm-1": 292, "symmetry": "Eu (⊥ c)", "relative_intensity": 100, "raman_active": false, "kinetic_energy": "S 71%, Ga 26%", "motion": "stretches Ga–S"}, {"frequency_cm-1": 307, "symmetry": "A2u (∥ c)", "relative_intensity": 6, "raman_active": false, "kinetic_energy": "S 80%, Ga 16%"}, {"frequency_cm-1": 323, "symmetry": "A1g", "relative_intensity": null, "raman_active": true, "kinetic_energy": "S 80%, Ga 20%"}, {"frequency_cm-1": 411, "symmetry": "A2u (∥ c)", "relative_intensity": 37, "raman_active": false, "kinetic_energy": "S 66%, Ga 33%", "motion": "stretches Ga–S"}, {"frequency_cm-1": 458, "symmetry": "A1g", "relative_intensity": null, "raman_active": true, "kinetic_energy": "S 76%, Ga 24%", "motion": "stretches Ga–S"}]}, "structure": {"cell": {"a": 3.612, "c": 12.022}, "sites": [["Ni", "1a", 0, 0, 0], ["Ga", "2d", "1/3", "2/3", 0.2818], ["S", "2d", "1/3", "2/3", 0.0991], ["S", "2d", "1/3", "2/3", 0.6327]], "relaxed_in": "r²SCAN+rVV10", "starting_structure": "a calculated one from the Materials Project"}, "ground_state": {"method": "r²SCAN+rVV10", "program": "dft", "energy_above_hull_meV_per_atom": 0, "magnetic_order": "antiferromagnetic"}, "notes_on_the_results": {"notes": ["HSE06 gave no electronic permittivity. The response to a field didn't converge with the k-points of our usual mesh, and no finer one was run. So PBEsol stood in for HSE06, with a U of 6.2 eV on Ni. In our tests PBEsol+U's value was 8 to 34% above HSE06's in seven magnets, and 81% in one with a narrow gap, so it doesn't compare well with another crystal's in HSE06.", "The Born charges, as means over directions and each element's atoms, are 1.24 for Ni, 2.45 for Ga and −1.54 for S. A line's dipole needn't follow from the mean Born charges, since their principal values run from 0.62 to 1.55 for Ni and from −2.35 to −1.05 for S.", "The remaining notes are on the crystal's structure and ground state.", "Learned potentials relaxed some other structures of this formula and put them higher, and DFT didn't calculate them, so one may still be lower.", "In rougher runs, whose k-points may differ, another magnetic order has nearly the lowest one's energy, and a gap in r²SCAN+rVV10 that is about 0.4 eV wider.", "In its magnetic order, a distortion shifts atoms by up to 0.02 Å, which is averaged out in the structure that is given."]}, "run_times": {"this_property": ["r²SCAN+rVV10 finite-difference Γ-point phonons with their ground state (28 atoms, 40 k-points, spin-polarised): 64 min on 16 vCPUs (AMD EPYC).", "r²SCAN+rVV10 single point with Berry-phase polarisation, 29 runs (28 atoms, 90 k-points, spin-polarised): 3.5 to 9.2 min each on 16 vCPUs (AMD EPYC), summing to 3.3 h.", "HSE06 single point (28 atoms, 20 k-points, spin-polarised): 88 s on 16 vCPUs (AMD EPYC).", "HSE06 DFPT permittivity and Born charges with their ground state (28 atoms, 20 k-points, spin-polarised): 2.6 h on 32 vCPUs (AMD EPYC).", "PBEsol+U single point (28 atoms, 16 k-points, spin-polarised): 33 s on 4 vCPUs (AMD EPYC).", "PBEsol+U single point (28 atoms, 84 k-points, spin-polarised): 32 s on 16 vCPUs (Intel Xeon).", "PBEsol+U single point with band energies, 2 runs (28 atoms, 84 k-points, spin-polarised): 41 s (bands at 37 k-points) and 63 s (bands at 65 k-points) on 16 vCPUs (Intel Xeon).", "PBEsol+U DFPT permittivity and Born charges with their ground state (28 atoms, 40 k-points, 576-point k-mesh for the field's response in a reduced basis, spin-polarised): 21 min on 32 vCPUs (Intel Xeon).", "Together these used 164 vCPU-hours."]}}